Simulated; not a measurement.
{"formula": "(NH4)2Cd3(SO4)3(OH)2·2H2O", "space_group": "Cmc2_1", "property": "orbital make-up of the electronic states", "method": {"name": "r²SCAN+rVV10, with Löwdin's projections of the states", "program": "our DFT code", "known_error": "In our tests on 61 crystals, our DFT code and VASP agreed within 0.05 eV on a centre and 1 point on a share nine times in ten, but another choice of orbitals often changes a share by 10 to 60% of itself, and typically moves a centre by 0.1 eV, or by 0.3 for an early metal's d and 0.7 for a metal's p."}, "notes": ["Our DFT code projects the states on free atoms' orbitals, made orthogonal by Löwdin's method, and our own script averages over energy, so counts and shares are approximate.", "A shell's centre is the mean energy of the middle 80% of its filled states, over all its element's atoms, and its marks are the means around their 10% and 90% points. Its count includes its share of the bonds, so a formally empty shell has one too.", "What a shell has below the lowest energy that is counted, as in the 2s bands of N, O and F, is left out, so its count can be short.", "In our tests against measurement (in arXiv:1505.05245 and arXiv:2007.11150), r²SCAN put the d states of Zn and Cd 1.6 to 3.2 eV too high.", "Energies are from the valence-band top, and states are counted down to −12 eV, or −17 for Cd 4d. A shell may have gaps between its marks, so its centre is a mean and needn't be a level. Weight in a distant band can pull a mark far out, and the centre too.", "The shares of the highest filled and the lowest empty state are means over any states that are degenerate with them. Those within 0.3 eV can differ, since a flatter band nearby can outweigh that state.", "The remaining notes are on the crystal's structure and ground state.", "The gap in r²SCAN+rVV10 is typically 20 to 30% too narrow, by our tests."], "caution": "Some of these results are doubtful; see the notes after them.", "structure": {"cell": {"a": 18.708, "b": 7.858, "c": 9.939}, "sites": [["N", "8b", 0.1977, 0.0368, 0.0019], ["H", "4a", 0, 0.1804, 0.482], ["H", "4a", 0, 0.4725, 0.2309], ["H", "8b", 0.0942, 0.1707, 0.28], ["H", "8b", 0.1583, 0.0345, 0.4567], ["H", "8b", 0.1732, 0.2429, 0.2837], ["H", "8b", 0.1811, 0.1591, 1.0172], ["H", "8b", 0.2142, 0.0195, 0.5899], ["H", "8b", 0.2407, 0.0341, 0.9376], ["Cd", "4a", 0, 0.1889, 0.744], ["Cd", "8b", 0.089, 0.4535, 0.4508], ["S", "4a", 0, 0.1919, 0.0744], ["S", "8b", 0.1779, 0.2932, 0.7365], ["O", "4a", 0, 0.0684, 0.9619], ["O", "4a", 0, 0.0999, 0.2061], ["O", "4a", 0, 0.2866, 0.532], ["O", "4a", 0, 0.46, 0.8122], ["O", "8b", 0.065, 0.2988, 0.0704], ["O", "8b", 0.1222, 0.1594, 0.7446], ["O", "8b", 0.131, 0.2153, 0.3397], ["O", "8b", 0.1625, 0.4147, 0.6274], ["O", "8b", 0.1819, 0.3868, 0.8673], ["O", "8b", 0.2473, 0.2081, 0.7117]], "relaxed_in": "r²SCAN+rVV10", "starting_structure": "a calculated one from the Materials Project"}, "values": {"filled_shells": {"N 2p": {"electrons_per_atom": 4.2, "centre_eV": -7.32, "lower_mark_eV": -7.7, "upper_mark_eV": -5.7}, "H 1s": {"electrons_per_atom": 0.4, "centre_eV": -7.27, "lower_mark_eV": -8.0, "upper_mark_eV": -5.0}, "Cd 4d": {"electrons_per_atom": 10.0, "centre_eV": -5.78, "lower_mark_eV": -6.9, "upper_mark_eV": -3.8}, "S 3p": {"electrons_per_atom": 1.2, "centre_eV": -6.06, "lower_mark_eV": -7.3, "upper_mark_eV": -3.8}, "O 2p": {"electrons_per_atom": 5.0, "centre_eV": -3.0, "lower_mark_eV": -7.1, "upper_mark_eV": -0.4}}, "shares_within_0.3_eV_of_the_valence_band_top_percent": {"O 2p": 91, "Cd 4d": 8, "the rest": 1}, "shares_within_0.3_eV_of_the_conduction_band_bottom_percent": {"H 1s": 15, "O 2p": 6, "the rest": 79}, "shares_of_the_highest_filled_state_percent": {"O 2p": 89, "Cd 4d": 9, "the rest": 1}, "shares_of_the_lowest_empty_state_percent": {"H 1s": 16, "O 2p": 4, "the rest": 80}}, "ground_state": {"method": "r²SCAN+rVV10", "program": "our DFT code", "energy_above_hull_meV_per_atom": 1, "magnetic_order": "none"}, "notes_on_the_results": {"notes": ["The rest of the states lies in shells that aren't named, such as most elements' outer s, or in no orbital, as between the atoms. At the conduction-band bottom it is so large that the named shells are a poor description. Most metals' empty p shells aren't projected on, so their neighbours' counts and shares take in part of that weight."]}, "run_times": {"this_property": ["Our DFT code, r²SCAN+rVV10 single point with density of states (76 atoms, 48 k-points, 384-point k-mesh for the density of states): 4.2 min on 16 vCPUs (AMD EPYC)."]}}